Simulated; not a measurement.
{"formula": "In7AlAs8", "space_group": "F-43m", "property": "Raman spectrum", "method": {"name": "harmonic modes at Γ, from force constants by displacements in r²SCAN+rVV10, and Born charges and Raman tensors by perturbation theory in r²SCAN, with Placzek's formula for a powder's areas at 532 nm and 300 K, off resonance", "program": "The DFT code, with our own scripts for the modes, their symmetries and their areas", "known_error": "In our tests on 40 insulators, half of 110 measured Raman lines were met within 1.4%, and nine in ten within 7%."}, "notes": ["Strongest means of largest area. Widths aren't calculated, and a narrow line may stand taller.", "Only a few kinds of bond are examined in naming a mode's motion, so it may also stretch others."], "caution": "Some of these results are doubtful; see the notes after them.", "structure": {"cell": {"a": 12.055}, "sites": [["In", "4a", 0, 0, 0], ["In", "24g", 0.0007, 0.25, 0.25], ["Al", "4b", 0.5, 0.5, 0.5], ["As", "16e", 0.3804, 0.3804, 0.3804], ["As", "16e", 0.875, 0.875, 0.875]], "relaxed_in": "r²SCAN+rVV10", "starting_structure": "an ordered model of a disordered alloy, made by putting other elements into a structure from the Materials Project or the Crystallography Open Database and relaxing it with the learned potential PET-OMat"}, "values": {"lines_allowed_by_symmetry": 14, "strongest_line_cm-1": null, "strongest_line_percent_of_area": null, "strongest_line_efficiency_1e-9_per_cm_per_sr": null, "total_efficiency_1e-9_per_cm_per_sr": null, "lines": [{"frequency_cm-1": 43, "symmetry": "T2", "area_percent_of_strongest": null, "kinetic_energy_and_motion": "In 63%, As 36%"}, {"frequency_cm-1": 44, "symmetry": "E", "area_percent_of_strongest": null, "kinetic_energy_and_motion": "In 66%, As 34%"}, {"frequency_cm-1": 67, "symmetry": "T2", "area_percent_of_strongest": null, "kinetic_energy_and_motion": "In 47%, As 43%"}, {"frequency_cm-1": 153, "symmetry": "A1", "area_percent_of_strongest": null, "kinetic_energy_and_motion": "In 88%"}, {"frequency_cm-1": 163, "symmetry": "T2", "area_percent_of_strongest": null, "kinetic_energy_and_motion": "In 81%, As 18%"}, {"frequency_cm-1": 185, "symmetry": "T2", "area_percent_of_strongest": null, "kinetic_energy_and_motion": "In 65%, As 32%"}, {"frequency_cm-1": 199, "symmetry": "E", "area_percent_of_strongest": null, "kinetic_energy_and_motion": "As 96%; stretches In–As"}, {"frequency_cm-1": 201, "symmetry": "A1", "area_percent_of_strongest": null, "kinetic_energy_and_motion": "As 99%"}, {"frequency_cm-1": 206, "symmetry": "T2", "area_percent_of_strongest": null, "kinetic_energy_and_motion": "As 75%, In 25%; stretches In–As"}, {"frequency_cm-1": 212, "symmetry": "A1", "area_percent_of_strongest": null, "kinetic_energy_and_motion": "As 89%; stretches In–As"}, {"frequency_cm-1": 217, "symmetry": "E", "area_percent_of_strongest": null, "kinetic_energy_and_motion": "As 69%, In 31%; stretches In–As"}, {"frequency_cm-1": 219, "symmetry": "T2", "area_percent_of_strongest": null, "kinetic_energy_and_motion": "As 71%, In 29%; stretches In–As"}, {"frequency_cm-1": 222, "symmetry": "T2", "area_percent_of_strongest": null, "kinetic_energy_and_motion": "As 66%, In 34%; stretches In–As"}, {"frequency_cm-1": 322, "symmetry": "T2", "area_percent_of_strongest": null, "kinetic_energy_and_motion": "Al 82%, As 17%; stretches Al–As"}], "optical_modes_by_where_symmetry_allows_them": {"Raman": "3A1 + 3E", "Raman and infrared": "8T2", "neither Raman nor infrared": "4T1"}, "mean_electronic_permittivity": 11.97}, "ground_state": {"method": "r²SCAN+rVV10", "program": "dft", "energy_above_hull_meV_per_atom": 8, "magnetic_order": "none"}, "notes_on_the_results": {"notes": ["In r²SCAN+rVV10 the least direct gap is only 0.41 eV, under our limit of 0.7 eV, below which a response of third order depends strongly on the gap, and may not be converged. So the lines' areas are unsettled, and nothing that rests on them counts as a value.", "Its lines under 50 cm⁻¹ aren't counted among the strongest, in the shares or in the efficiencies. They lie close to the laser's own line, and their areas go nearly as the inverse square of an unsure frequency. As calculated, and in percent of the strongest line above 50 cm⁻¹, those areas are under 1 at 43 and 4 at 44 cm⁻¹.", "By the unsettled areas, the line of largest area above 50 cm⁻¹, at 219 cm⁻¹ and of symmetry T2, has an efficiency of 8292 × 10⁻⁹ per cm and steradian, and 39% of the area of all the transverse lines above 50 cm⁻¹. Together, they have 21286 × 10⁻⁹ per cm and steradian.", "With a least direct gap of only 0.41 eV in r²SCAN+rVV10, the Raman strengths are rough, and in our test a gap of 1.2 eV gave ZnO the wrong strongest line. They grow fast as a gap narrows, so any error in the gap shows in them, and a laser of 2.33 eV that is near the real gap, or above it, gives other strengths, by resonance.", "Polar modes are given at their transverse frequencies, with only the Raman area that is scattered within about 15 cm⁻¹ of those. Their longitudinal and oblique waves scatter at other frequencies, up to 327 cm⁻¹, and are left out of the lines, the total and the shares.", "A separate calculation of its harmonic spectrum, by frozen waves, found no imaginary mode at its own wavevectors.", "The remaining notes are on the crystal's structure and ground state.", "In r²SCAN+rVV10, a gap as narrow as this crystal's is often half the real one, or less."]}, "run_times": {"this_property": ["r²SCAN+rVV10 finite-difference Γ-point phonons with their ground state (16 atoms, 5×5×5 k-mesh): 2.4 min on 16 vCPUs (AMD EPYC).", "r²SCAN DFPT permittivity and Born charges with their ground state (16 atoms, 5×5×5 k-mesh, further k-points of its own for the field's response): 87 s on 16 vCPUs (AMD EPYC).", "r²SCAN DFPT Raman tensors and χ⁽²⁾ with their ground state (16 atoms, 3×3×3 k-mesh, 5×5×5 k-mesh for the density and further k-points of its own for the field's response): 5.7 min on 16 vCPUs (AMD EPYC).", "Together these used 2.5 vCPU-hours."]}}